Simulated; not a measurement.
{"formula": "NbN", "space_group": "Fm-3m", "property": "formation and cohesive energy", "units": {"formation energy": "eV per atom", "cohesive energy": "eV per atom"}, "notes": ["The measured volume is a single paper's, mostly at room temperature, and other papers' can differ from it by 1 or 2%.", "These energies are for 0 K, without zero-point motion, and without spin–orbit coupling unless their method names it.", "The starting structure is a measured one from the Crystallography Open Database, with 2 atoms in the primitive cell.", "A method without structure_from relaxed the crystal itself. Its time sums all of its runs on this crystal, with any search of magnetic orders. A method with structure_from starts from that ground state, whose runs its time leaves out, and so does one with relaxed_again_from, which then relaxes the crystal by its own method. Runs on elements and free atoms, which many crystals share, are mostly left out too. Machines differ, so like runs' times can differ severalfold. K-points are counted before symmetry."], "calculated": {"learned potentials": [{"method": "MACE-MPA-0 (a learned potential that was trained on PBE), at its own relaxed structure and not DFT's", "program": "UPET 0.3.1; MACE 0.3.16; ASE 3.30", "values": {"formation energy": -0.871}, "vCPU_hours": 0.29, "longest_run": "The learned potentials MACE-MPA-0, PET-MAD, PET-OMat and PET-OMATPES, relaxation in each (29 atoms): 37 s on 4 vCPUs (AMD EPYC)", "time_is_shared_with": ["PET-MAD", "PET-OMATPES", "PET-OMat"]}, {"method": "PET-MAD (a learned potential that was trained on r²SCAN), at its own relaxed structure and not DFT's", "program": "UPET 0.3.1; MACE 0.3.16; ASE 3.30", "values": {"formation energy": -1.099}, "vCPU_hours": 0.29, "longest_run": "The learned potentials MACE-MPA-0, PET-MAD, PET-OMat and PET-OMATPES, relaxation in each (29 atoms): 37 s on 4 vCPUs (AMD EPYC)", "time_is_shared_with": ["PET-OMATPES", "PET-OMat", "MACE-MPA-0"]}, {"method": "PET-OMat (a learned potential that was trained on PBE), at its own relaxed structure and not DFT's", "program": "UPET 0.3.1; MACE 0.3.16; ASE 3.30", "values": {"formation energy": -0.843}, "vCPU_hours": 0.29, "longest_run": "The learned potentials MACE-MPA-0, PET-MAD, PET-OMat and PET-OMATPES, relaxation in each (29 atoms): 37 s on 4 vCPUs (AMD EPYC)", "time_is_shared_with": ["PET-MAD", "PET-OMATPES", "MACE-MPA-0"]}, {"method": "PET-OMATPES (a learned potential that was trained on r²SCAN), at its own relaxed structure and not DFT's", "program": "UPET 0.3.1; MACE 0.3.16; ASE 3.30", "values": {"formation energy": -0.956}, "vCPU_hours": 0.29, "longest_run": "The learned potentials MACE-MPA-0, PET-MAD, PET-OMat and PET-OMATPES, relaxation in each (29 atoms): 37 s on 4 vCPUs (AMD EPYC)", "time_is_shared_with": ["PET-MAD", "PET-OMat", "MACE-MPA-0"]}], "the local density approximation": [{"method": "LDA", "program": "our DFT code", "notes": ["Its PAW files were made for PBE, and in tests two programs' LDA formation energies typically differed by 0.01 eV per atom, and by 0.02 in oxides."], "values": {"formation energy": -1.369}, "volume_above_measured_percent": -1.8, "vCPU_hours": 0.027, "longest_run": "Our DFT code, LDA relaxation (2 atoms, 22×22×22 k-mesh, 4 steps): 9 s on 4 vCPUs (AMD EPYC)"}], "GGAs": [{"method": "AM05", "program": "VASP 6.6.1", "notes": ["H₂ and N₂ may have been run in smaller boxes in this functional, which moves their energies by about 4 and 3 meV per atom."], "values": {"formation energy": -1.079}, "volume_above_measured_percent": -0.6}, {"method": "BLYP", "program": "our DFT code", "values": {"formation energy": -0.849}, "volume_above_measured_percent": 6.8, "vCPU_hours": 0.028, "longest_run": "Our DFT code, BLYP relaxation (2 atoms, 21×21×21 k-mesh, 4 steps): 12 s on 4 vCPUs (AMD EPYC)"}, {"method": "PBE", "program": "VASP 6.6.1", "values": {"formation energy": -0.966}, "volume_above_measured_percent": 2.7}, {"method": "PBE", "program": "our DFT code", "values": {"formation energy": -0.957}, "volume_above_measured_percent": 2.7, "vCPU_hours": 0.027, "longest_run": "Our DFT code, PBE relaxation (2 atoms, 21×21×21 k-mesh, 4 steps): 11 s on 4 vCPUs (AMD EPYC)"}, {"method": "PBEsol", "program": "our DFT code", "values": {"formation energy": -1.162}, "volume_above_measured_percent": -0.1, "vCPU_hours": 0.029, "longest_run": "Our DFT code, PBEsol relaxation (2 atoms, 16×16×16 k-mesh, 5 steps): 10 s on 4 vCPUs (AMD EPYC)"}, {"method": "PBEsol", "program": "VASP 6.6.1", "values": {"formation energy": -1.176}, "volume_above_measured_percent": -0.1}, {"method": "revPBE", "program": "our DFT code", "values": {"formation energy": -0.806}, "volume_above_measured_percent": 3.7, "vCPU_hours": 0.024, "longest_run": "Our DFT code, revPBE relaxation (2 atoms, 21×21×21 k-mesh, 4 steps): 12 s on 4 vCPUs (AMD EPYC)"}, {"method": "RPBE", "program": "our DFT code", "values": {"formation energy": -0.779}, "volume_above_measured_percent": 4.1, "vCPU_hours": 0.023, "longest_run": "Our DFT code, RPBE relaxation (2 atoms, 16×16×16 k-mesh, 5 steps): 8 s on 4 vCPUs (AMD EPYC)"}], "GGAs with dispersion forces": [{"method": "BEEF-vdW", "program": "VASP 6.6.1", "values": {"formation energy": -0.875}, "volume_above_measured_percent": 3.2}, {"method": "optB86b-vdW", "program": "VASP 6.6.1", "values": {"formation energy": -1.177}, "volume_above_measured_percent": 1.6}, {"method": "optB88-vdW", "program": "VASP 6.6.1", "values": {"formation energy": -1.155}, "volume_above_measured_percent": 3.0}, {"method": "PBE+D3", "program": "our DFT code", "values": {"formation energy": -1.086}, "volume_above_measured_percent": 0.2, "vCPU_hours": 0.024, "longest_run": "Our DFT code, PBE+D3 relaxation (2 atoms, 21×21×21 k-mesh, 4 steps): 7 s on 4 vCPUs (AMD EPYC)"}, {"method": "rev-vdW-DF2", "program": "VASP 6.6.1", "values": {"formation energy": -1.155}, "volume_above_measured_percent": 1.7}, {"method": "revPBE+D3", "program": "our DFT code", "values": {"formation energy": -1.068}, "volume_above_measured_percent": -1.2, "vCPU_hours": 0.026, "longest_run": "Our DFT code, revPBE+D3 relaxation (2 atoms, 16×16×16 k-mesh, 5 steps): 7 s on 4 vCPUs (AMD EPYC)"}, {"method": "rVV10", "program": "VASP 6.6.1", "values": {"formation energy": -0.986}, "volume_above_measured_percent": 5.6}, {"method": "vdW-DF-cx", "program": "VASP 6.6.1", "values": {"formation energy": -1.196}, "volume_above_measured_percent": 0.6}, {"method": "vdW-DF2", "program": "VASP 6.6.1", "values": {"formation energy": -0.871}, "volume_above_measured_percent": 9.8}, {"method": "vdW-DF3-opt2", "program": "VASP 6.6.1", "values": {"formation energy": -1.192}, "volume_above_measured_percent": 1.4}, {"method": "BEEF-vdW, with its ensemble's spread", "program": "VASP 6.6.1", "relaxed_again_from": "r²SCAN", "uncertainty_of_the_calculation": {"formation energy": 0.22}, "values": {"formation energy": -0.875}}], "meta-GGAs": [{"method": "LAK", "program": "VASP 6.6.1", "values": {"formation energy": -1.002}, "volume_above_measured_percent": 4.7}, {"method": "MS2", "program": "VASP 6.6.1", "values": {"formation energy": -1.051}, "volume_above_measured_percent": 1.0}, {"method": "OFR2", "program": "VASP 6.6.1", "notes": ["In our tests this functional took one or more elements, which it isn't run on, to energies that seem too low by over 0.1 eV per atom. A compound could do the same."], "values": {"formation energy": -1.144}, "volume_above_measured_percent": 1.3}, {"method": "revTPSS", "program": "VASP 6.6.1", "notes": ["In our tests this functional took one or more elements, which it isn't run on, to energies that seem too low by over 0.1 eV per atom. A compound could do the same."], "values": {"formation energy": -1.074}, "volume_above_measured_percent": 1.5}, {"method": "r²SCAN", "program": "our DFT code", "values": {"formation energy": -1.107, "cohesive energy": 6.72}, "volume_above_measured_percent": 2.0, "vCPU_hours": 0.051, "longest_run": "Our DFT code, r²SCAN relaxation (2 atoms, 16×16×16 k-mesh, spin-polarised, 4 steps): 12 s on 4 vCPUs (AMD EPYC)"}, {"method": "r²SCAN", "program": "VASP 6.6.1", "values": {"formation energy": -1.114, "cohesive energy": 6.7}, "volume_above_measured_percent": 2.0}, {"method": "r²SCAN", "program": "ABINIT 10.8.3", "notes": ["With this program's PAW files, the formation energies of some oxides, nitrides and fluorides lay 0.04 to 0.07 eV per atom from another program's in tests."], "values": {"formation energy": -1.102}, "volume_above_measured_percent": 2.0}, {"method": "r²SCAN+D3", "program": "our DFT code", "values": {"formation energy": -1.17}, "volume_above_measured_percent": 0.9, "vCPU_hours": 0.056, "longest_run": "Our DFT code, r²SCAN+D3 relaxation (2 atoms, 16×16×16 k-mesh, spin-polarised, 5 steps): 16 s on 4 vCPUs (AMD EPYC)"}, {"method": "r²SCAN+D4", "program": "our DFT code", "values": {"formation energy": -1.189}, "volume_above_measured_percent": 1.3, "vCPU_hours": 0.052, "longest_run": "Our DFT code, r²SCAN+D4 relaxation (2 atoms, 16×16×16 k-mesh, spin-polarised, 5 steps): 16 s on 4 vCPUs (AMD EPYC)"}, {"method": "r²SCAN+rVV10", "program": "our DFT code", "values": {"formation energy": -1.188, "cohesive energy": 6.97}, "volume_above_measured_percent": 1.4, "vCPU_hours": 0.077, "longest_run": "Our DFT code, r²SCAN+rVV10 relaxation (2 atoms, 16×16×16 k-mesh, spin-polarised, 5 steps): 22 s on 4 vCPUs (AMD EPYC)"}, {"method": "r²SCAN-L", "program": "VASP 6.6.1", "notes": ["In our tests this functional took one or more elements, which it isn't run on, to energies that seem too low by over 0.1 eV per atom. A compound could do the same."], "values": {"formation energy": -1.056}, "volume_above_measured_percent": 2.6}, {"method": "SCAN", "program": "VASP 6.6.1", "values": {"formation energy": -1.106}, "volume_above_measured_percent": 1.5}], "hybrid functionals": [{"method": "B3LYP", "program": "our DFT code", "values": {"formation energy": -0.927}, "volume_above_measured_percent": 3.5, "vCPU_hours": 1.6, "longest_run": "Our DFT code, r²SCAN+U single point (4 atoms, 1,372 k-points, spin-polarised, light settings): 4.8 min on 4 vCPUs (Intel Xeon)"}, {"method": "HSE06", "program": "our DFT code", "values": {"formation energy": -1.035}, "volume_above_measured_percent": -0.2, "vCPU_hours": 1.7, "longest_run": "Our DFT code, r²SCAN+U single point (4 atoms, 1,372 k-points, spin-polarised, light settings): 4.8 min on 4 vCPUs (Intel Xeon)"}, {"method": "HSE06", "program": "VASP 6.6.1", "values": {"formation energy": -1.043}, "volume_above_measured_percent": -0.2}, {"method": "HSE06+D3", "program": "our DFT code", "values": {"formation energy": -1.158}, "volume_above_measured_percent": -3.1, "vCPU_hours": 1.8, "longest_run": "Our DFT code, r²SCAN+U single point (4 atoms, 1,372 k-points, spin-polarised, light settings): 5.1 min on 4 vCPUs (Intel Xeon)"}, {"method": "HSEsol", "program": "our DFT code", "values": {"formation energy": -1.181}, "volume_above_measured_percent": -1.8, "vCPU_hours": 1.6, "longest_run": "Our DFT code, r²SCAN+U single point (4 atoms, 1,372 k-points, spin-polarised, light settings): 4.8 min on 4 vCPUs (Intel Xeon)"}, {"method": "PBE0", "program": "our DFT code", "values": {"formation energy": -1.019}, "volume_above_measured_percent": -0.1, "vCPU_hours": 1.8, "longest_run": "Our DFT code, r²SCAN+U single point (4 atoms, 1,372 k-points, spin-polarised, light settings): 4.8 min on 4 vCPUs (Intel Xeon)"}, {"method": "r²SCAN0", "program": "our DFT code", "values": {"formation energy": -1.09}, "volume_above_measured_percent": -0.2, "vCPU_hours": 2.3, "longest_run": "Our DFT code, r²SCAN+U single point (4 atoms, 1,372 k-points, spin-polarised, light settings): 4.8 min on 4 vCPUs (Intel Xeon)"}, {"method": "r²SCANh", "program": "our DFT code", "values": {"formation energy": -1.1}, "volume_above_measured_percent": 1.1, "vCPU_hours": 1.9, "longest_run": "Our DFT code, r²SCAN+U single point (4 atoms, 1,372 k-points, spin-polarised, light settings): 4.8 min on 4 vCPUs (Intel Xeon)"}], "the RPA": [{"method": "RPA", "program": "VASP 6.6.1", "structure_from": "r²SCAN", "uncertainty_of_the_calculation": {"formation energy": 0.03, "cohesive energy": 0.14}, "notes": ["The RPA's orbitals, r²SCAN's and not PBEsol's, were chosen here partly because they matched measured energies and volumes slightly better, in tests that may have included this crystal."], "values": {"formation energy": -1.05, "cohesive energy": 6.92}}]}, "without_a_value": [{"methods": ["AFQMC on cohesion, on r²SCAN in our DFT code"], "why": "Our set-up doesn't run it: As it's set up here, AFQMC walks closed shells at one k-point, so it takes only an insulator without moments, and this crystal isn't one."}, {"methods": ["diffusion Monte Carlo on cohesion, on r²SCAN in our DFT code"], "why": "Our set-up doesn't run it: As it's set up here, diffusion Monte Carlo takes only an insulator without moments, and this crystal isn't one."}]}